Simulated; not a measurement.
{"formula": "Ca3MgAg4", "space_group": "P4/mmm", "property": "Bader charges", "method": {"name": "r²SCAN, with Bader's analysis of the density", "program": "our DFT code", "known_error": "In our tests on over 100 crystals, our DFT code's and VASP's mean charges of an element differed by 0.01 e in the median, and by about 0.3 e at most, in perchlorates, where our DFT code's match a calculation with all the electrons."}, "notes": ["A Bader charge is not an oxidation state: in a salt it's usually smaller, and in an alloy it also counts how the atoms share the space.", "Our own script averages the atoms' charges, and gives any maximum of the density on a bond between two like atoms of a non-metal or metalloid to those atoms.", "Electrons between the atoms, as in an electride, count as an atom's unless the density has a maximum there."], "structure": {"cell": {"a": 5.108, "c": 7.161}, "sites": [["Ca", "1a", 0, 0, 0], ["Ca", "1b", 0, 0, 0.5], ["Ca", "1c", 0.5, 0.5, 0], ["Mg", "1d", 0.5, 0.5, 0.5], ["Ag", "4i", 0, 0.5, 0.2703]], "relaxed_in": "r²SCAN", "starting_structure": "a calculated one from the Alexandria database"}, "values": {"mean_charges_e": {"Ca": 1.34, "Mg": 1.42, "Ag": -1.36}, "mean_basin_volumes_Å3": {"Ca": 14.6, "Mg": 8.4, "Ag": 33.6}}, "ground_state": {"method": "r²SCAN", "program": "our DFT code", "energy_above_hull_meV_per_atom": 44, "magnetic_order": "none"}, "run_times": {"this_property": ["Our DFT code, r²SCAN single point with Bader charges (8 atoms, 490 k-points): 22 s on 4 vCPUs (AMD EPYC)."]}}